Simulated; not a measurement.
{"formula": "ZrV2Se4", "space_group": "Cm", "property": "band gap and magnetic moments under pressure", "method": {"name": "r²SCAN, from cells of slightly less and more volume with the shape and atoms relaxed, at 0 K", "program": "dft", "known_error": "In our tests of r²SCAN on nine mostly stiff crystals without moments, the gap's dE/d ln V was on average 1.0 eV from the measured one and its dE/dP 7 meV per GPa, though a soft crystal's error per GPa can be many times that, and those tests say nothing of a magnet's slopes."}, "notes": ["The remaining notes are on the crystal's structure and ground state.", "r²SCAN can choose the wrong magnetic order, or give one to a crystal that really has none."], "caution": "Some of these results are doubtful; see the notes after them.", "structure": {"cell": {"a": 13.728, "b": 3.717, "c": 6.501, "beta": 116.84}, "sites": [["Zr", "2a", 0, 0, 0], ["V", "2a", 0.2559, 0, 0.2853], ["V", "2a", 0.5111, 0, 0.5727], ["Se", "2a", 0.1404, 0, 0.8331], ["Se", "2a", 0.3673, 0, 0.7286], ["Se", "2a", 0.626, 0, 0.3228], ["Se", "2a", 0.888, 0, 0.2654]], "relaxed_in": "r²SCAN", "starting_structure": "a calculated one, made by putting other elements into a structure from the Materials Project or the Crystallography Open Database and relaxing it with the learned potential PET-OMat"}, "values": {"gap_slope_with_pressure_meV_per_GPa": -19.0, "gap_slope_with_log_volume_eV": 1.22, "least_direct_gap_slope_with_log_volume_eV": 0.91, "log_moment_slope_with_log_volume": 0.44, "hydrostatic_bulk_modulus_GPa": 64.5}, "ground_state": {"method": "r²SCAN", "program": "dft", "energy_above_hull_meV_per_atom": 0, "band_gap_eV": 0.37, "magnetic_order": "antiferromagnetic"}, "notes_on_the_results": {"notes": ["With 1% less and more volume (steps of 0.01 in ln V), and the shape and atoms relaxed, in the same magnetic order, the pressure changes by +0.66 and −0.63 GPa, which is a bulk modulus of 64.5 GPa. Each 1% of volume changes a by 0.35%, b by 0.35% and c by 0.33%, and the angles too.", "The r²SCAN gap changes by −12 meV when squeezed and by +12 meV when stretched, so dE/d ln V is 1.22 eV and dE/dP is −19.0 meV per GPa.", "The least direct gap changes by −9 meV when squeezed and by +9 meV when stretched, so its dE/d ln V is 0.91 eV and its dE/dP is −14.1 meV per GPa.", "The integral of the spin density's size, which is 0.82 μB per atom, changes by −0.44% when squeezed and by +0.43% when stretched, so d ln m/d ln V is 0.44.", "A slope of under 1 eV in the volume is within the method's error, so even its sign is unsure.", "The remaining notes are on the crystal's structure and ground state.", "In its magnetic order, a distortion shifts atoms by up to 0.02 Å, which is averaged out in the structure that is given.", "Without a U, the gap in r²SCAN of a compound with moments on an open d shell can be several times too narrow."]}, "run_times": {"this_property": ["r²SCAN relaxation in a fixed cell, 9 runs (14 atoms, 150 k-points, spin-polarised): from 36 s (1 step) to 94 s (4 steps) on 16 vCPUs (AMD EPYC), summing to 10 min.", "r²SCAN single point with band energies, 3 runs (14 atoms, 150 k-points, bands at 37 k-points, spin-polarised): 31 to 36 s each on 16 vCPUs (AMD EPYC), summing to 98 s.", "Together these used 3.1 vCPU-hours."]}}